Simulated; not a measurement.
{"step": "CF3C(O)2CHC(CF3)O* + O* → CF3C(O)2CC(CF3)O* + OH*", "face": "Ir(100)", "about": "Part of a network of reactions for the thermal atomic layer deposition of Ir on itself. The slab was cut from the crystal at rev-vdW-DF2's lattice (a = 3.859 Å), and is 7.7 Å thick, with its lowest 60% of atoms held. In rev-vdW-DF2 its surface energy is 22% above that of the lowest face that was tried, (111). In rev-vdW-DF2's tests of this slab with Cl, CO and an adatom, a finer k-mesh than the energies' moved an energy of adsorption by up to 0.009 eV (0.5%), a wider cell (where the site was the same) by 0.02 eV (0.9%), and more held layers by 0.06 eV (3.3%), where the percentages are of those energies' mean size. This face is as it was cut. A real clean Ir(100) takes on a denser, nearly hexagonal top layer, which many adsorbates undo, and which wasn't calculated.", "method": "Plane-wave PAW DFT in our DFT code. rev-vdW-DF2 made the structures and vibrations, from starts that learned potentials proposed, and r²SCAN+rVV10, optB88-vdW and RPBE are single points on those structures. optB88-vdW is close kin to rev-vdW-DF2, so their agreement shows little, and RPBE has no dispersion, so it binds large fragments too weakly. A star marks what is adsorbed. Each fragment is alone in its cell on a clean face, where a film that grows is crowded and rough. Energies are electronic, with no zero-point energy unless they say so. The slab is Ir125, with its lowest 75 atoms held, in a cell of 1.86 nm² by 25 Å, with a dipole correction. Its k-mesh is 2×2 shifted for structures and 3×3 shifted for energies, which are extrapolated from a Gaussian smearing of 0.2 eV. Each energy had a search for lower electronic states. rev-vdW-DF2's also tested for a magnet, and the other methods have spin only where it found one. Wavenumbers are with the slab held still, so by the reduced mass the stretch of a bond to one of its atoms is too low, by up to about half where that atom is much the lighter. Reactants and products are each at their lowest found, and apart, from runs that aren't among those timed here. Atoms count as bonded within 1.22 times the sum of their covalent radii plus 0.1 Å, and hollows of different stacking aren't told apart.", "search": "The learned potential PET-MAD began 18 scans and 40 guesses with the bonds half made, and refined the lowest, which it also tried at 24 other places. Another learned potential climbed from 32 copies of the lowest tops. DFT tried 1 of the lowest paths, and a lower one may exist. Moves between sites and conformers are taken to be faster than the step. One calculator jumped between all these structures, which is the likely cause of any warning on its trajectory's energy.", "known_errors": ["Against 15 barriers of small molecules on Ru, Rh, Ir and NiAl, derived from measurements (three are those of functionals that match molecular beams, one of them RPBE), the mean absolute error was 0.41 eV (46% of the mean size) in rev-vdW-DF2, 0.50 (55%) in r²SCAN+rVV10, 0.35 (39%) in optB88-vdW and 0.16 (18%) in RPBE. On average rev-vdW-DF2 put the 7 from the gas 0.56 eV (77%) too low, the 5 splittings on the surface 0.29 eV (31%) too low and the 3 recombinations 0.28 eV (22%) too high. In rev-vdW-DF2, 29 differences between them of over 0.2 eV (0.87 on average) were 58% off, and 86% had the right sign. So rev-vdW-DF2 missed our pass mark (0.2 eV and 25%, with differences under 50% off and 85% right in sign). RPBE met it. Trends between faces are barely tested. No measured case had a halogen, a precursor or a large ligand, or was on Mo or a silicide.", "A random 162 steps were searched again on PET-MAD alone, about three times as hard and from another seed. In rev-vdW-DF2 its top was over 0.1 eV lower (about 14% of a typical barrier) in 24, and that much higher in 11. Only 10 of the lower ones were converged saddles that lead to the products, and those were at most 0.5 eV lower.", "As a test of the program alone, VASP made r²SCAN+rVV10 single points on the same structures for 1099 steps of smaller fragments without spin. Its barriers differed from our DFT code's by a mean 0.004 eV (0.6% of their mean size), and by at most 0.03."], "outcome": "The top is a saddle that was converged on DFT's forces, with a negative curvature along its mode. DFT relaxations from its two sides gave the structures before and after it. Those could stop at 0.05 eV/Å, so either may be a shelf and no true minimum.", "top_above_the_reactants_eV": {"rev-vdW-DF2": 1.07, "r²SCAN+rVV10": 1.23, "optB88-vdW": 1.08, "RPBE": 0.85, "range": "0.38 eV, 36% of their mean size (0.16 eV without RPBE)"}, "reaction_energy_eV": {"rev-vdW-DF2": -0.21, "r²SCAN+rVV10": -0.36, "optB88-vdW": -0.16, "RPBE": -0.24, "range": "0.20 eV, 82% of their mean size (0.20 eV without RPBE)", "signs": "agree"}, "rates": {"about": "By transition-state theory, at kT/h over the highest in free energy of the top and the two sides, with no tunnelling, diffusion or count of equivalent paths. Where two fragments meet, a constant is per site, and is to be multiplied by both coverages. The adsorbate's atoms vibrate harmonically on a rigid slab, with imaginary modes and those under 50 cm⁻¹ raised to that, which understates the entropy of what is loosely bound.", "°C": [200, 300, 400], "forward": {"rev-vdW-DF2_zero_point_change_to_the_top_eV": -0.14, "rev-vdW-DF2_prefactor_over_the_top_at_300_°C_per_s": "9.2e+12", "log10_rate_constant_per_s": {"rev-vdW-DF2": [2.9, 4.7, 6.0], "r²SCAN+rVV10": [1.2, 3.3, 4.8], "optB88-vdW": [2.9, 4.7, 6.0], "RPBE": [5.3, 6.7, 7.6], "range": [4.1, 3.4, 2.8], "range_without_RPBE": [1.7, 1.4, 1.2]}}, "backward": {"rev-vdW-DF2_zero_point_change_to_the_top_eV": -0.14, "rev-vdW-DF2_prefactor_over_the_top_at_300_°C_per_s": "6.8e+12", "log10_rate_constant_per_s": {"rev-vdW-DF2": [0.6, 2.8, 4.3], "r²SCAN+rVV10": [-2.7, 0.1, 2.0], "optB88-vdW": [1.1, 3.2, 4.6], "RPBE": [2.6, 4.4, 5.7], "range": [5.3, 4.3, 3.7], "range_without_RPBE": [3.8, 3.1, 2.6]}}}, "in_rev-vdW-DF2": {"apart": {"CF3C(O)2CHC(CF3)O*": "O to 2 Ir (×2); C to 1 Ir (×2); O to 1 Ir", "O*": "O to 2 Ir", "OH*": "O to 2 Ir", "CF3C(O)2CC(CF3)O*": "O to 2 Ir (×2); C to 1 Ir; C to 2 Ir; O to 1 Ir"}, "along_the_path": {"before": {"eV_against_the_top_on_the_structures_mesh": -0.82, "parting_C3–H4_Å": 1.1, "forming_H4–O16_Å": 2.34, "bonded": "O to 1 Ir (×2); C to 1 Ir; O to 2 Ir (×2)"}, "top": {"eV_against_the_top_on_the_structures_mesh": 0.0, "parting_C3–H4_Å": 1.44, "forming_H4–O16_Å": 1.27, "bonded": "O to 1 Ir (×2); C to 1 Ir; O to 2 Ir (×2)"}, "after": {"eV_against_the_top_on_the_structures_mesh": -0.62, "parting_C3–H4_Å": 2.57, "forming_H4–O16_Å": 0.98, "bonded": "O to 1 Ir (×2); C to 1 Ir; O to 2 Ir (×2)"}}, "at_the_top": {"bonds_to_the_slab_Å": {"O1–Ir(s)": [2.1], "C3–Ir(s)": [2.03], "O6–Ir(s)": [2.07, 2.16], "O7–Ir(s)": [2.0], "O16–Ir(s)": [2.02, 2.05]}, "own_bonds_Å": {"O1–C2": 1.27, "C2–C3": 1.46, "C3–C5": 1.57, "C5–O6": 1.46, "C5–O7": 1.37, "C5–C8": 1.56, "C8–F9": 1.35, "C8–F10": 1.35, "C8–F11": 1.35, "C2–C12": 1.55, "C12–F13": 1.35, "C12–F14": 1.34, "C12–F15": 1.34}, "bader_charge_e": -1.87, "bader_charges_e": {"O1": -1.03, "C2": 0.82, "C3": -0.28, "C5": 1.0, "O6": -0.89, "O7": -0.94, "C8": 1.8, "F9": -0.62, "F10": -0.62, "F11": -0.62, "C12": 1.8, "F13": -0.61, "F14": -0.61, "F15": -0.62, "O16": -0.84}, "work_function_eV": {"clean": 5.81, "with_it": 6.12}, "d_band_centre_of_the_bonded_atoms_when_clean_eV": -2.03, "largest_move_of_a_slab_atom_Å": 0.12, "wavenumbers_cm-1": "1541i 32 56 60 72 102 111 127 161 177 191 202 225 266 286 309 337 355 390 434 469 475 489 499 510 526 553 578 606 640 677 709 716 769 789 843 951 1015 1055 1089 1122 1129 1155 1183 1207 1226 1298 1400", "structure_Å": "O1 0.00 0.00 2.10; C2 -1.16 0.04 2.62; C3 -2.41 -0.24 1.94; H4 -3.12 1.01 1.92; C5 -3.24 -1.53 2.31; O6 -4.51 -1.54 1.58; O7 -2.49 -2.64 2.01; C8 -3.70 -1.69 3.79; F9 -4.47 -0.66 4.17; F10 -4.41 -2.82 3.93; F11 -2.63 -1.76 4.61; C12 -1.09 0.70 4.02; F13 -0.45 1.89 3.90; F14 -0.39 -0.06 4.88; F15 -2.31 0.95 4.53; O16 -3.42 2.17 1.52; Ir(s) 0.59 -0.26 0.10; Ir(s) -2.13 -0.25 -0.07; Ir(s) -4.89 -3.02 0.06; Ir(s) -4.89 -0.24 0.00; Ir(s) -2.10 -3.00 0.08; Ir(s) -4.89 2.46 0.11; Ir(s) -2.06 2.49 0.07"}}, "notes": ["Whatever has over nine atoms other than H is in a wider cell than the rest. Each energy is taken against its own cell's clean slab."], "run_times": ["a search for a fragment's poses with the learned potential PET-MAD (140 atoms): 1,343 s on 16 vCPUs (AMD EPYC).", "a search for a step's saddles with the learned potential PET-MAD (141 atoms): 2,867 s on 16 vCPUs (Intel Xeon).", "rev-vdW-DF2 search for a saddle and its ends in our DFT code, with the learned potential PET-MAD choosing the steps (141 atoms): 1,116 s on 16 vCPUs (AMD EPYC).", "rev-vdW-DF2 relaxation of a slab in our DFT code (125 atoms): 186 s on 16 vCPUs (Intel Xeon).", "a run of our DFT code that needed more memory, 2 runs (125 to 141 atoms): 450 to 546 s each on 16 vCPUs (Intel Xeon).", "rev-vdW-DF2 single point on a slab in our DFT code, with a search for lower electronic states, 2 runs (125 to 141 atoms): 564 to 863 s each on 32 vCPUs (Intel Xeon).", "r²SCAN+rVV10 single point on a slab in our DFT code, with a search for lower electronic states, 2 runs (125 to 141 atoms): 405 to 819 s each on 16 vCPUs (AMD EPYC).", "optB88-vdW single point on a slab in our DFT code, with a search for lower electronic states, 2 runs (125 to 141 atoms): 155 to 369 s each on 16 vCPUs (AMD EPYC).", "RPBE single point on a slab in our DFT code, with a search for lower electronic states, 2 runs (125 to 141 atoms): 180 to 231 s each on 16 vCPUs (AMD EPYC, Intel Xeon).", "rev-vdW-DF2 single point on a slab in our DFT code, with a search for lower electronic states (125 atoms): 291 s on 16 vCPUs (Intel Xeon).", "searches for saddles and their ends with a learned potential, and not DFT (141 atoms): 14 s on one shared H100.", "rev-vdW-DF2 force constants of an adsorbate by finite differences in our DFT code, 3 runs (141 atoms): 1,400 to 3,194 s each on 16 vCPUs (AMD EPYC, Intel Xeon)."]}